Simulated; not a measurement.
{"formula": "GaAlTe3", "space_group": "Cc", "property": "point defect", "of": {"defect": "Al on Ga's site"}, "method": {"name": "r²SCAN+rVV10 supercell at one k-point, searched from several starting structures in PBEsol, corrected for its size, and set against HSE06's band edges", "program": "VASP 6.6.1, with our DFT code for the band edges and the permittivity, and pydefect 0.10.1 for the correction"}, "notes": ["Charges from +2 to −2 were calculated, in a supercell of 50 atoms whose images lie 11.7 Å apart. There, at one mean-value k-point, away from Γ, VASP relaxed 16 defect structures with PBEsol, and then, with r²SCAN+rVV10, the best at each charge that the defect held. A relaxation stops, often at its first step in the second functional, once it is predicted to gain under 4 meV more in the first or 8 meV in the second, and that gain is counted. One that runs out of steps may have up to 50 meV left. The size correction (after Kumagai and Oba) uses a static permittivity of 10.7 to 13.4 by axis.", "An electron that might trap itself beside it wasn't sought. Only the nearest neighbours are listed, so longer bonds may be left out.", "The remaining notes are on the crystal's structure and ground state.", "Without spin–orbit coupling, a narrow gap in r²SCAN+rVV10 of a compound of Sb, Te, Hg or Tl can be too wide as well as too narrow.", "With spin–orbit coupling a gap in r²SCAN+rVV10 is usually too narrow, so it needn't be nearer the real one than the gap without."], "caution": "Some of these results are doubtful; see the notes after them.", "structure": {"cell": {"a": 7.243, "b": 12.686, "c": 7.218, "beta": 108.55}, "sites": [["Ga", "4a", 0, 0.2505, 0], ["Al", "4a", 0.0284, 0.0866, 0.5042], ["Te", "4a", 0.3623, 0.4225, 0.6183], ["Te", "4a", 0.3894, 0.2375, 0.1119], ["Te", "4a", 0.3994, 0.083, 0.6456]], "relaxed_in": "r²SCAN+rVV10", "starting_structure": "a calculated one, made by putting other elements into a structure from the Materials Project or the Crystallography Open Database and relaxing it with the learned potential PET-OMat"}, "values": {"host_band_gap_eV": 1.4, "stable_charges": [0], "transition_levels": [], "formation_energy_with_fermi_level_at_valence_band_top_eV": {"0": 0.0, "-2": 3.49}, "formation_energy_with_fermi_level_in_mid_gap_eV": 0.0, "growth_for_these_energies": {"favours_the_defect": "most", "chemical_potentials_from_elements_at_0_K_eV": {"Al": -1.31, "Ga": -0.95}, "in_equilibrium_with": ["solid Al₂Te₃ from the Materials Project", "solid Ga₂Te₃ from the Materials Project"]}}, "ground_state": {"method": "r²SCAN+rVV10", "program": "our DFT code", "energy_above_hull_meV_per_atom": 2, "magnetic_order": "none"}, "notes_on_the_results": {"notes": ["Aligned by the mean electrostatic potential, HSE06's valence-band top lies 0.23 eV below r²SCAN+rVV10's, and its conduction-band bottom 0.19 eV above r²SCAN+rVV10's, whose gap is 0.98 eV with the supercell's settings. These values leave out spin–orbit coupling, which narrows the ground state's gap by 0.15 eV. Unless it is said below, a deep level stays put while those edges move, so its depth changes by that edge's shift.", "The defect is neutral at every Fermi level, with no level in the gap. No negative state was found to be stable in the gap (though the crossing (0/−2) lies only 0.34 eV inside the conduction band).", "At a charge of 0, it has 4 Te at 2.56 to 2.67 Å, where Ga had 4 Te at 2.57 to 2.68 Å.", "At a charge of −2 it or the atoms near it can rearrange, but the best such structure that was found misses being stable by 0.69 eV where it comes nearest: it has 4 Te at 2.56 to 2.68 Å, where Ga had 4 Te at 2.57 to 2.68 Å, and one Ga atom has moved 0.7 Å towards the defect's site.", "These energies put the crystal 2 meV per atom above its competing phases of other formulas, which is within the functional's error, so it is taken as level with them, which narrows the chemical potentials' range or fixes them.", "At a charge of −2 at least one starting structure didn't settle, or rearranged the whole cell, and is left out."], "on_the_method": {"known_error": "This sort of defect wasn't checked systematically, but donors' levels deeper than 0.1 eV were 0.4 eV from measured ones on average, and anion vacancies' 0.6 eV; formation energies were 0.5 eV off for Schottky and Frenkel pairs, nearly all in halides, and a like calculation of neutral oxygen vacancies was 0.8 eV off."}}, "run_times": {"this_property": ["Our DFT code, r²SCAN single point, 2 runs (10 atoms): 13 s (36 k-points) and 28 s (5×5×5 k-mesh) on 4 vCPUs.", "Our DFT code, r²SCAN single point with band energies (10 atoms, 36 k-points, bands at 79 k-points): 13 s on 16 vCPUs (AMD EPYC).", "Our DFT code, r²SCAN single point with band energies, 3 runs (10 atoms, 36 k-points): from 18 s (bands at 10 k-points) to 29 s (bands at 45 k-points) on 4 vCPUs (AMD EPYC), summing to 69 s.", "Our DFT code, HSE06 single point with band energies (10 atoms, 60 k-points, bands at 4 k-points): 3.8 min on 16 vCPUs (Intel Xeon).", "Our DFT code, r²SCAN single point with band energies (10 atoms, 4×4×4 k-mesh, bands at 4 k-points): 19 s on 4 vCPUs (Intel Xeon).", "Our DFT code, r²SCAN DFPT Γ-point phonons, permittivity and Born charges with their ground state (10 atoms, 80 k-points, 7×7×7 k-mesh for the density and further k-points of its own for the field's response): 6.0 min on 16 vCPUs (Intel Xeon).", "pydefect, finite-size charge corrections, 14 runs: 1 to 3 s each on 4 vCPUs, summing to 31 s.", "Its runs, timed or not, include those on the perfect crystal, and any on an element, but not those behind its hull of competing phases."]}}